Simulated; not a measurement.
{"formula": "Eu2Co12P7", "space_group": "P-6", "property": "Bader charges", "method": {"name": "r²SCAN, with Bader's analysis of the density", "program": "our DFT code", "known_error": "In our tests on over 100 crystals, our DFT code's and VASP's mean charges of an element differed by 0.01 e in the median, and by about 0.3 e at most, in perchlorates, where our DFT code's match a calculation with all the electrons."}, "notes": ["Sites are numbered by element in the order of the structure's list, and are given only where an element's atoms differ by 0.05 e or more.", "A Bader charge is not an oxidation state: in a salt it's usually smaller, and in an alloy it also counts how the atoms share the space.", "Our own script averages the atoms' charges, and gives any maximum of the density on a bond between two like atoms of a non-metal or metalloid to those atoms.", "Electrons between the atoms, as in an electride, count as an atom's unless the density has a maximum there.", "The remaining notes are on the crystal's structure and ground state.", "r²SCAN puts Eu's filled 4f levels too high, which narrows the gap of a compound of divalent Eu or closes it, and its volume can be 5% too small. It also binds trivalent Eu too weakly, by about 0.6 eV for each Eu atom beyond its usual error, in our test against measurement. r²SCAN puts the magnetic metals Cr, Fe and Co too low in energy beside many of their compounds, so one that has been made can seem unstable, most of all where that element is among its competing phases.", "r²SCAN can give a metal moments that are too large, or that the real one lacks, and can choose the wrong order."], "caution": "The crystal's structure or ground state is in some doubt; see the notes after the results.", "values": {"mean_charges_e": {"Eu": 1.34, "Co": 0.16, "P": -0.66}, "charges_of_unlike_sites_e": {"Co1": 0.13, "Co2": 0.06, "Co3": 0.05, "Co4": 0.4, "P1": -0.47, "P2": -0.67, "P3": -0.71}, "mean_basin_volumes_Å3": {"Eu": 15.3, "Co": 10.4, "P": 14.0}}, "structure": {"cell": {"a": 8.972, "c": 3.639}, "sites": [["Eu", "1a", 0, 0, 0], ["Eu", "1d", "1/3", "2/3", 0.5], ["Co", "3j", 0.0912, 0.3904, 0], ["Co", "3j", 0.395, 0.2161, 0], ["Co", "3k", 0.0495, 0.7625, 0.5], ["Co", "3k", 0.5494, 0.1265, 0.5], ["P", "1e", "2/3", "1/3", 0], ["P", "3j", 0.0774, 0.636, 0], ["P", "3k", 0.2665, 0.0426, 0.5]], "relaxed_in": "r²SCAN", "starting_structure": "a calculated one from the Materials Project"}, "ground_state": {"method": "r²SCAN", "program": "our DFT code", "energy_above_hull_meV_per_atom": 3, "magnetic_order": "ferromagnetic", "kind_of_order_is_decided_in_this_method": false}, "notes_on_the_results": {"notes": ["The remaining notes are on the crystal's structure and ground state.", "The magnetic order is undecided, since the lowest states are too close to rank with confidence."]}, "run_times": {"this_property": ["Our DFT code, r²SCAN single point with Bader charges (21 atoms, 504 k-points, spin-polarised): 3.8 min on 16 vCPUs (AMD EPYC)."]}}